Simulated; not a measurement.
{"formula": "Sr4Bi2Sb", "space_group": "I-42d", "property": "band gap", "method": {"name": "HSE06, without phonons or spin–orbit coupling", "program": "dft", "known_error": "In our tests HSE06 closed several narrow gaps, of up to 0.3 eV, and an optical one of 0.75 eV. A zero can also be false where the real crystal has a lower symmetry."}, "caution": "The crystal's structure or ground state is in some doubt; see the notes after the results.", "structure": {"cell": {"a": 10.033, "c": 10.082}, "sites": [["Sr", "16e", 0.0719, 0.1786, 0.2991], ["Bi", "8d", 0.378, 0.25, 0.125], ["Sb", "4a", 0, 0, 0]], "relaxed_in": "r²SCAN+rVV10", "starting_structure": "a calculated one from the Alexandria database"}, "values": {"band_gap_eV": 0.0, "band_gap_with_spin_orbit_eV": null}, "ground_state": {"method": "r²SCAN+rVV10", "program": "dft", "energy_above_hull_meV_per_atom": 25, "band_gap_eV": 0.0, "band_gap_with_spin_orbit_eV": 0.0, "magnetic_order": "none"}, "notes_on_the_results": {"notes": ["HSE06 with spin–orbit coupling wasn't run, since so plain a metal would have no gap with it either.", "The remaining notes are on the crystal's structure and ground state.", "Spin–orbit coupling takes the ground state's density of states at the Fermi level from 0.79 to 0.44 per eV per atom. So large a change may come from a sharp peak, and is then unreliable."]}, "run_times": {"this_property": ["HSE06 single point with band energies (14 atoms, 3×3×3 k-mesh, bands at 5 k-points): 47 s on 16 vCPUs (AMD EPYC)."]}}